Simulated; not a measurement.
{"formula": "Zr2Ir4GaSi3", "space_group": "P-4m2", "property": "orbital make-up of the electronic states", "method": {"name": "r²SCAN, with Löwdin's projections of the states", "program": "our DFT code", "known_error": "In our tests on 61 crystals, our DFT code and VASP agreed within 0.05 eV on a centre and 1 point on a share nine times in ten, but another choice of orbitals often changes a share by 10 to 60% of itself, and typically moves a centre by 0.1 eV, or by 0.3 for an early metal's d and 0.7 for a metal's p."}, "notes": ["Our DFT code projects the states on free atoms' orbitals, made orthogonal by Löwdin's method, and our own script averages over energy, so counts and shares are approximate.", "A shell's centre is the mean energy of the middle 80% of its filled states, over all its element's atoms, and its marks are the means around their 10% and 90% points. Its count includes its share of the bonds, so a formally empty shell has one too.", "Energies are from the Fermi level, and states are counted down to −12 eV, or −17 for Zr 4d, Ga 4s, Ga 4p and Si 3p. A shell may have gaps between its marks, so its centre is a mean and needn't be a level. Weight in a distant band can pull a mark far out, and the centre too.", "Densities of states are of both spins, and are converged to about 5%, except beside narrow peaks and in dips. Those at the Fermi level are averaged over about 0.1 eV, so beside a steep edge they take in its tail.", "The rest of the states lies in shells that aren't named, such as most elements' outer s, or in no orbital, as between the atoms. Most metals' empty p shells aren't projected on, so their neighbours' counts and shares take in part of that weight.", "These states are calculated without spin–orbit coupling, which would split Ir 5d."], "structure": {"cell": {"a": 4.025, "c": 9.861}, "sites": [["Zr", "2g", 0, 0.5, 0.2503], ["Ir", "1a", 0, 0, 0], ["Ir", "1b", 0.5, 0.5, 0], ["Ir", "2g", 0, 0.5, 0.638], ["Ga", "1c", 0.5, 0.5, 0.5], ["Si", "1d", 0, 0, 0.5], ["Si", "2g", 0, 0.5, 0.8684]], "relaxed_in": "r²SCAN", "starting_structure": "a calculated one from the Alexandria database"}, "values": {"filled_shells": {"Zr 4d": {"electrons_per_atom": 2.9, "centre_eV": -2.53, "lower_mark_eV": -6.7, "upper_mark_eV": -0.4}, "Ir 5d": {"electrons_per_atom": 8.1, "centre_eV": -3.62, "lower_mark_eV": -6.2, "upper_mark_eV": -1.6}, "Ga 4s": {"electrons_per_atom": 1.1, "centre_eV": -7.8, "lower_mark_eV": -10.9, "upper_mark_eV": -3.3}, "Ga 4p": {"electrons_per_atom": 2.3, "centre_eV": -4.29, "lower_mark_eV": -9.3, "upper_mark_eV": -0.6}, "Si 3p": {"electrons_per_atom": 2.8, "centre_eV": -4.6, "lower_mark_eV": -7.3, "upper_mark_eV": -1.1}}, "states_at_the_fermi_level_per_eV_per_atom": 0.5, "mean_states_per_eV_per_atom_in_ranges_from_the_fermi_level": {"−1.5 to 0 eV": 0.51, "−0.3 to 0 eV": 0.42, "0 to 0.3 eV": 0.51, "0 to 1.5 eV": 0.48}, "shares_at_the_fermi_level_percent": {"Zr 4d": 46, "Ir 5d": 27, "Si 3p": 11, "Ga 4p": 6, "Ga 4s": 1, "the rest": 9}, "states_at_the_fermi_level_per_eV_per_atom_of_its_element": {"Zr 4d": 1.14, "Ir 5d": 0.34, "Ga 4s": 0.044, "Ga 4p": 0.31, "Si 3p": 0.18}}, "ground_state": {"method": "r²SCAN", "program": "our DFT code", "energy_above_hull_meV_per_atom": 66, "magnetic_order": "none"}, "notes_on_the_results": {"notes": ["Within 1.5 eV of the Fermi level the density of states, per eV and atom and averaged over about 0.1 eV, is highest (0.90) at +1.45 eV. Within 1.5 eV of the Fermi level it is lowest (0.29) at +0.40 eV."]}, "run_times": {"this_property": ["Our DFT code, r²SCAN single point with density of states (10 atoms, 324 k-points, 1,792-point k-mesh for the density of states): 26 s on 16 vCPUs (AMD EPYC)."]}}